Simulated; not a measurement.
{"formula": "C14H20N2NaO2P", "space_group": "Cc", "property": "band gap under pressure", "method": {"name": "r²SCAN+rVV10, from cells of slightly less and more volume with the shape and atoms relaxed, at 0 K", "program": "dft", "known_error": "In our tests of r²SCAN on nine mostly stiff crystals without moments, the gap's dE/d ln V was on average 1.0 eV from the measured one and its dE/dP 7 meV per GPa, though a soft crystal's error per GPa can be many times that."}, "notes": ["Its molecules, chains or layers are only weakly bound to one another, so the modulus, and any slope per GPa, is rough.", "The remaining notes are on the crystal's structure and ground state.", "The gap in r²SCAN+rVV10 is typically 20 to 30% too narrow, by our tests."], "caution": "Some of these results are doubtful; see the notes after them.", "values": {"gap_slope_with_pressure_meV_per_GPa": -61.8, "gap_slope_with_log_volume_eV": 0.64, "least_direct_gap_slope_with_log_volume_eV": 0.53, "hydrostatic_bulk_modulus_GPa": 10.3}, "structure": {"cell": {"a": 14.89, "b": 8.297, "c": 12.319, "beta": 95.03}, "sites": [["Na", "4a", 0.0089, 0.1687, -0.001], ["C", "4a", 0.0144, 0.3733, 0.3358], ["C", "4a", 0.0586, 0.4421, 0.5199], ["C", "4a", 0.0513, 0.297, 0.4436], ["C", "4a", 0.1833, 0.2361, 0.1635], ["C", "4a", 0.2354, 0.0766, 0.0235], ["C", "4a", 0.2291, 0.2971, 0.6991], ["C", "4a", 0.2266, 0.3535, 0.8065], ["C", "4a", 0.2668, 0.1456, 0.2086], ["C", "4a", 0.3147, 0.1156, 0.1055], ["C", "4a", 0.3012, 0.3315, 0.6395], ["C", "4a", 0.2963, 0.4447, 0.8563], ["C", "4a", 0.3724, 0.4257, 0.6873], ["C", "4a", 0.37, 0.4829, 0.7971], ["C", "4a", 0.449, -0.0045, 0.3747], ["P", "4a", 0.0098, 0.0789, 0.7311], ["O", "4a", 0.1615, 0.1743, 0.0542], ["O", "4a", 0.4923, 0.0575, 0.4754], ["N", "4a", 0.4484, 0.5297, 0.1405], ["N", "4a", 0.444, 0.4276, 0.3319], ["H", "4a", 0.0444, 0.4129, 0.6033], ["H", "4a", 0.0033, 0.2086, 0.4702], ["H", "4a", 0.0682, 0.435, 0.2973], ["H", "4a", 0.125, 0.4989, 0.5218], ["H", "4a", 0.1162, 0.2374, 0.4387], ["H", "4a", 0.1251, 0.216, 0.2098], ["H", "4a", 0.1733, 0.2251, 0.6637], ["H", "4a", 0.2164, 0.0507, 0.5282], ["H", "4a", 0.1691, 0.3236, 0.8511], ["H", "4a", 0.1964, 0.3657, 0.1586], ["H", "4a", 0.2466, 0.1061, 0.9394], ["H", "4a", 0.2484, 0.0308, 0.2443], ["H", "4a", 0.3035, 0.2867, 0.5569], ["H", "4a", 0.3066, 0.2161, 0.2699], ["H", "4a", 0.2951, 0.5142, 0.4398], ["H", "4a", 0.3489, 0.2253, 0.0816], ["H", "4a", 0.3637, 0.0177, 0.1136], ["H", "4a", 0.385, 0.062, 0.8903], ["H", "4a", 0.4356, 0.0974, 0.3198], ["H", "4a", 0.4818, 0.2131, 0.7785]], "relaxed_in": "r²SCAN+rVV10", "starting_structure": "a measured one from the Crystallography Open Database"}, "ground_state": {"method": "r²SCAN+rVV10", "program": "dft", "energy_above_hull_meV_per_atom": 213, "band_gap_eV": 3.23, "magnetic_order": "none"}, "notes_on_the_results": {"notes": ["With 2% less and more volume (steps of 0.02 in ln V), and the shape and atoms relaxed, the pressure changes by +0.22 and −0.19 GPa, which is a bulk modulus of 10.3 GPa. Each 1% of volume changes a by 0.23%, b by 0.42% and c by 0.37%, and the angles too.", "The r²SCAN+rVV10 gap changes by −15 meV when squeezed and by +11 meV when stretched, so dE/d ln V is 0.64 eV and dE/dP is −61.8 meV per GPa.", "The least direct gap changes by −11 meV when squeezed and by +11 meV when stretched, so its dE/d ln V is 0.53 eV and its dE/dP is −51.6 meV per GPa.", "A slope of under 1 eV in the volume is within the method's error, so even its sign is unsure.", "The remaining notes are on the crystal's structure and ground state.", "Its volume ends 8% smaller than in the measured structure from which it began. The calculation leaves out thermal and zero-point expansion."]}, "run_times": {"this_property": ["r²SCAN+rVV10 relaxation in a fixed cell, 9 runs (80 atoms, 64 k-points): from 53 s (1 step) to 6.0 min (11 steps) on 16 vCPUs (Intel Xeon), summing to 34 min.", "r²SCAN+rVV10 single point with band energies, 3 runs (80 atoms, 18 k-points, bands at 30 k-points): 51 to 71 s each on 16 vCPUs (Intel Xeon), summing to 2.9 min.", "Together these used 9.9 vCPU-hours."]}}